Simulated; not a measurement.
{"material": "Pm-3m PrB₆(111) on C2/m CuAl(10-1)", "family": "joints between two conductors", "design": {"substrate": "CuAl", "film": "PrB6", "fit": 1}, "method": "One abrupt interface between two stoichiometric slabs in vacuum, at 0 K, with the film strained to the substrate. Indices are on the axes of each space group's standard setting. Each crystal was relaxed beforehand in r²SCAN+rVV10 in VASP. The learned potential PET-MAD ranked its faces and endings, and with D3 chose the arrangement, and but for magnetic metals and some other magnets set the film's thinning and inner displacements and each slab's far face, which DFT holds as they are. r²SCAN+rVV10 in our DFT code (PAW, 480 eV, dipole correction) relaxed up to 6 Å on each side of the interface, and the same atoms of each slab alone, for up to three pairs of endings. The values are those of the pair with the highest work of separation less the cost of its two cuts, which is the potential's less what the bare slabs gain in DFT.", "check_against_measurements": {"summary": "The works were compared with published values for 30 pairs. The 6 pairs of solid elements, whose values rest on estimated surface energies, were 0.27 J/m² off (root mean square), but the 24 of a metal on a carbide, nitride or boride, mostly measured as liquid drops and then raised by 28% (the median by which the solid metals' calculated surface energies exceed their liquids' measured surface tensions), were 1.3 J/m² too high on average, and their differences hardly beat predicting none (1.15 against 1.26 J/m²). The work functions of 41 faces, nearly all of elements, were 0.31 eV off, and 0.11 eV too low on average. Works between other compounds, and the distance, are unchecked. About a fifth of the library was added after this comparison: most of its magnets, ordered alloys and semimetals, every crystal of over 24 atoms, and those with Pr, Nd or a noble gas.", "properties": {"work of separation": {"bar": "missed, with an error in a change of 1.18 J/m², against a bar of 0.45 and 1.44 for predicting no change", "least_change_taken_as_resolved": "1.45 J/m²"}, "contact potential": {"bar": "missed, with an error in a change of 0.41 eV, against a bar of 0.30 and 0.82 for predicting no change", "least_change_taken_as_resolved": "0.45 eV"}}}, "warnings": ["The 4f electrons of Pr are held in the core, as for a trivalent atom, by pslibrary's PAW files with an added f projector that was set by agreement with VASP.", "Nothing tests how far the two crystals would react in time, or whether this interface could be grown. Other faces, endings or oxygen contents can give very different values."], "substrate": {"formula": "CuAl", "space_group": "C2/m", "lattice_lengths_A": [11.932, 4.062, 6.834], "face": "(10-1)", "cells_in_the_ending": 1, "outer_planes_before_relaxing": "CuAl, Al at 0.5 Å, Cu₃Al at 1.3 Å, Al at 2.1 Å", "on_the_relaxed_bare_face": "each element's outermost atom lies at a depth of 0.0 Å for Al and 0.2 Å for Cu", "bare_work_function_eV": 4.53}, "film": {"formula": "PrB6", "space_group": "Pm-3m", "lattice_lengths_A": [4.135, 4.135, 4.135], "face": "(111)", "cells_in_the_ending": 1, "outer_planes_before_relaxing": "B₃, Pr at 0.5 Å, B₃ at 1.0 Å, B₃ at 2.4 Å", "on_the_relaxed_bare_face": "each element's outermost atom lies at a depth of 0.0 Å for B and 0.5 Å for Pr", "note": "The lattice lengths are the unstrained crystal's, and the bare levels the strained film's.", "bare_work_function_eV": 4.01}, "fit": "4 cells of PrB₆(111) on 3 of CuAl(10-1), with [1-21] along [101], in 119.4 Å² and 260 atoms; the film is strained by +4.2% and −3.3% in the plane and −0.2% along its normal", "values": {"work_of_separation_J_per_m2": 1.57, "shortest_distance_across_A": 2.03, "contact_potential_eV": -0.51}, "standard_errors": {"work_of_separation_J_per_m2": 0.01, "contact_potential_eV": 0.14, "shortest_distance_across_A": 0.05}, "definitions": {"work_of_separation_J_per_m2": "The energy to part the interface into two relaxed slabs, with the film still strained.", "shortest_distance_across_A": "The shortest distance between an atom of the substrate and one of the film.", "contact_potential_eV": "The film's work function less the substrate's, on the bare faces that join.", "standard_errors": "Rough allowances for tied endings, a field in a slab, charge in r²SCAN's bands or a semimetal's gap on the k-mesh. They aren't statistical, and leave out the method's own error."}, "search": ["the learned potential PET-MAD, with D3's dispersion, relaxed 48 placings of 3 pairs of endings, and has a work of separation of 1.77 J/m² for this one", "CuAl ends, before relaxing and in one cell of its face, in CuAl, Al at 0.5 Å, Cu₃Al at 1.3 Å, Al at 2.1 Å", "PrB₆ ends, before relaxing and in one cell of its face, in B₃, Pr at 0.5 Å, B₃ at 1.0 Å, B₃ at 2.4 Å", "the potential has no spin, and was given La in place of Pr"], "other_endings": ["in the same DFT with CuAl ending in Cu, Al at 0.3 Å, Cu₃Al at 1.1 Å, Al at 1.9 Å, which ranks 0.03 J/m² behind: contact potential −0.37 eV and work of separation 1.59 J/m², with a bare work function of 4.39 eV for CuAl and B–Cu nearest across (its joined cell's furthest atom, of Al, moved 1.14 Å)", "in the same DFT with CuAl ending in Al, CuAl at 0.9 Å, Al at 1.3 Å, Cu₃Al at 2.1 Å, which ranks 0.03 J/m² behind: contact potential −0.24 eV and work of separation 1.56 J/m², with a bare work function of 4.25 eV for CuAl and B–Al nearest across (its joined cell's furthest atom, of Al, moved 0.62 Å; less sure, for a rearranged bare slab)", "another pair of endings ties with the first, in this ranking or in the potential's alone, so its values could have come first"], "bonding": "shortest distance across 2.03 Å (B–Cu, the film's atom first); contacts within 1.17 times their covalent radii and 0.7 Å of both atoms' shortest: B–Cu 7.5 per nm² at 2.03–2.51 Å, B–Al 4.2 per nm² at 2.15–2.35 Å, Pr–Cu 3.4 per nm² at 2.78–3.66 Å", "structure": {"cell_A": [[0.0, 9.795, 0.0], [-12.187, 0.0, 0.0], [0.0, 0.0, 38.4]], "symbols": "Al Cu Al Cu Cu Al Cu Al Cu Al Al Cu Al Cu Cu Al Cu Al Cu Al Al Cu Al Cu Cu Al Cu Al Cu Al Al Cu Al Cu Cu Al Cu Al Cu Al Al Cu Al Cu Cu Al Cu Al Cu Al Al Cu Al Cu Cu Al Cu Al Cu Al Al Cu Al Cu Cu Al Cu Al Cu Al Al Cu Al Cu Cu Al Cu Al Cu Al Al Cu Al Cu Cu Al Cu Al Cu Al Al Cu Al Cu Cu Al Cu Al Cu Al Al Cu Al Cu Cu Al Cu Al Cu Al Al Cu Al Cu Cu Al Cu Al Cu Al B B B Pr B B B B B B Pr B B B B B B Pr B B B B B B Pr B B B B B B Pr B B B B B B Pr B B B B B B Pr B B B B B B Pr B B B B B B Pr B B B B B B Pr B B B B B B Pr B B B B B B Pr B B B B B B Pr B B B B B B Pr B B B B B B Pr B B B B B B Pr B B B B B B Pr B B B B B B Pr B B B B B B Pr B B B B B B Pr B B B", "substrate_atoms": 120, "positions_from_the_learned_potential_A": [[-4.06, 8.26, 7.0], [-4.06, 1.04, 7.25], [-4.06, 3.6, 7.76], [-6.09, 2.34, 8.13], [-6.09, 4.84, 8.34], [-6.09, 9.75, 8.02], [-6.09, 7.39, 8.33], [-8.12, 6.13, 8.94], [-8.13, 8.74, 9.41], [-8.12, 1.43, 9.64], [-6.09, 3.33, 10.34], [-6.09, 5.99, 10.55], [-6.09, 8.63, 10.84], [-8.13, 7.27, 11.51], [-8.13, 9.79, 11.69], [-8.12, 4.9, 11.58], [-8.12, 2.54, 11.83], [-6.09, 1.21, 12.44], [-6.09, 3.84, 12.75], [-6.09, 6.44, 12.96], [-8.12, 8.28, 13.72], [-4.06, 1.08, 13.93], [-4.06, 3.71, 14.24], [-6.09, 2.38, 14.86], [-6.11, 4.93, 15.02], [-6.07, 0.02, 15.02], [-6.1, 7.45, 15.21], [-8.13, 6.12, 15.85], [-8.12, 8.84, 16.06], [-8.1, 1.6, 16.34], [-6.02, 3.44, 17.05], [-6.1, 5.98, 17.4], [-6.05, 8.69, 17.64], [-8.1, 7.45, 18.12], [-8.1, 0.1, 18.38], [-8.33, 5.23, 18.76], [-8.11, 2.67, 18.5], [-6.1, 1.27, 19.09], [-6.34, 4.11, 19.29], [-6.1, 6.71, 19.77], [-0.0, 8.26, 7.0], [-0.0, 1.04, 7.25], [-0.0, 3.6, 7.76], [-2.03, 2.34, 8.13], [-2.03, 4.84, 8.34], [-2.03, 9.75, 8.02], [-2.03, 7.39, 8.33], [-4.06, 6.13, 8.94], [-4.06, 8.74, 9.41], [-4.06, 1.43, 9.64], [-2.03, 3.33, 10.34], [-2.03, 5.99, 10.55], [-2.03, 8.63, 10.84], [-4.06, 7.27, 11.51], [-4.06, 9.79, 11.69], [-4.06, 4.9, 11.58], [-4.06, 2.54, 11.83], [-2.03, 1.21, 12.44], [-2.03, 3.84, 12.75], [-2.03, 6.44, 12.96], [-4.06, 8.28, 13.72], [-0.0, 1.08, 13.93], [-0.0, 3.71, 14.24], [-2.03, 2.35, 14.81], [-2.05, 4.89, 14.97], [-2.03, 0.02, 15.09], [-2.04, 7.44, 15.19], [-4.09, 6.09, 15.84], [-4.03, 8.75, 16.16], [-4.11, 1.49, 16.39], [-2.07, 3.3, 17.0], [-2.08, 5.82, 17.2], [-2.02, 8.71, 17.75], [-4.03, 7.3, 18.29], [-3.99, 0.03, 18.67], [-4.11, 4.94, 18.74], [-4.02, 2.54, 18.54], [-1.96, 1.28, 19.44], [-1.89, 3.8, 19.3], [-1.92, 6.39, 19.42], [-8.13, 8.26, 7.0], [-8.13, 1.04, 7.25], [-8.12, 3.6, 7.76], [-10.16, 2.34, 8.13], [-10.16, 4.84, 8.34], [-10.16, 9.75, 8.02], [-10.16, 7.39, 8.33], [-12.19, 6.13, 8.94], [-0.0, 8.74, 9.41], [-12.19, 1.43, 9.64], [-10.16, 3.33, 10.34], [-10.16, 5.99, 10.55], [-10.16, 8.63, 10.84], [-0.0, 7.27, 11.51], [-0.0, 9.79, 11.69], [-12.19, 4.9, 11.58], [-0.0, 2.54, 11.83], [-10.16, 1.21, 12.44], [-10.16, 3.84, 12.75], [-10.16, 6.44, 12.96], [0.0, 8.28, 13.72], [-8.12, 1.08, 13.93], [-8.12, 3.71, 14.24], [-10.16, 2.38, 14.83], [-10.14, 4.93, 14.99], [-10.17, 0.03, 15.06], [-10.15, 7.46, 15.18], [-0.0, 6.11, 15.73], [-0.01, 8.79, 16.15], [-12.15, 1.51, 16.36], [-10.1, 3.43, 17.01], [-10.17, 6.03, 17.31], [-10.15, 8.69, 17.68], [-0.05, 7.29, 18.09], [-12.08, 9.73, 18.93], [-12.17, 4.87, 18.25], [-12.1, 2.5, 18.47], [-10.0, 1.34, 19.28], [-10.19, 3.89, 19.37], [-10.76, 6.62, 19.79], [-10.9, 2.43, 31.4], [-8.67, 8.71, 31.4], [-6.45, 2.43, 31.39], [-5.64, 9.48, 30.99], [-9.56, 1.8, 30.68], [-8.67, 0.34, 30.66], [-7.8, 1.8, 30.68], [-7.79, 0.84, 29.19], [-8.68, 2.32, 29.21], [-9.56, 0.84, 29.19], [-5.63, 3.01, 28.63], [-6.53, 0.23, 28.22], [-5.63, 8.53, 28.21], [-4.73, 0.23, 28.23], [-4.73, 9.04, 26.77], [-5.63, 0.73, 26.79], [-6.53, 9.04, 26.77], [-8.68, 1.39, 26.27], [-3.46, 8.42, 25.81], [-5.65, 2.04, 25.8], [-7.79, 8.44, 25.79], [-10.84, 2.55, 24.34], [-8.7, 8.96, 24.36], [-6.55, 2.56, 24.38], [-5.68, 9.6, 23.82], [-9.59, 1.99, 23.33], [-8.7, 0.49, 23.36], [-7.8, 1.97, 23.38], [-7.78, 0.97, 21.94], [-8.63, 2.47, 21.87], [-9.58, 1.0, 21.87], [-5.49, 3.03, 21.7], [-6.52, 0.33, 21.08], [-5.68, 8.69, 21.03], [-4.8, 0.34, 20.9], [-4.81, 2.43, 31.4], [-2.58, 8.71, 31.4], [-0.35, 2.43, 31.39], [-11.74, 9.48, 30.99], [-3.46, 1.8, 30.68], [-2.58, 0.34, 30.66], [-1.7, 1.8, 30.68], [-1.7, 0.84, 29.19], [-2.58, 2.32, 29.21], [-3.47, 0.84, 29.19], [-11.72, 3.01, 28.63], [-0.44, 0.23, 28.22], [-11.73, 8.53, 28.21], [-10.83, 0.23, 28.23], [-10.83, 9.04, 26.77], [-11.72, 0.73, 26.79], [-0.43, 9.04, 26.77], [-2.58, 1.39, 26.27], [-9.58, 8.43, 25.79], [-11.72, 2.03, 25.78], [-1.67, 8.42, 25.79], [-4.74, 2.53, 24.4], [-2.58, 8.91, 24.37], [-0.45, 2.52, 24.37], [-11.7, 9.58, 23.71], [-3.51, 1.88, 23.45], [-2.63, 0.41, 23.38], [-1.72, 1.88, 23.41], [-1.76, 0.9, 21.91], [-2.66, 2.42, 22.02], [-3.55, 0.94, 21.94], [-11.93, 3.0, 21.61], [-0.47, 0.25, 21.0], [-11.67, 8.64, 20.93], [-10.91, 0.32, 21.04], [-1.77, 7.33, 31.4], [-11.72, 3.81, 31.4], [-9.49, 7.33, 31.39], [-8.69, 4.58, 30.99], [-0.42, 6.7, 30.68], [-11.72, 5.23, 30.66], [-10.84, 6.7, 30.68], [-10.84, 5.74, 29.19], [-11.72, 7.21, 29.21], [-0.42, 5.74, 29.19], [-8.67, 7.9, 28.63], [-9.58, 5.13, 28.22], [-8.68, 3.63, 28.21], [-7.78, 5.13, 28.23], [-7.78, 4.14, 26.77], [-8.68, 5.62, 26.79], [-9.57, 4.14, 26.77], [-11.72, 6.29, 26.27], [-6.53, 3.53, 25.82], [-8.68, 6.94, 25.77], [-10.83, 3.52, 25.8], [-1.67, 7.44, 24.34], [-11.73, 4.03, 24.39], [-9.57, 7.46, 24.34], [-8.64, 4.73, 23.67], [-0.4, 6.81, 23.35], [-11.68, 5.33, 23.39], [-10.79, 6.83, 23.36], [-10.73, 5.78, 21.96], [-11.68, 7.28, 21.9], [-0.37, 5.78, 21.95], [-8.53, 8.13, 21.38], [-9.44, 5.25, 20.9], [-8.53, 3.74, 20.78], [-7.62, 5.23, 20.92], [-7.86, 7.33, 31.4], [-5.62, 3.81, 31.4], [-3.4, 7.33, 31.39], [-2.6, 4.58, 30.99], [-6.51, 6.7, 30.68], [-5.63, 5.23, 30.66], [-4.75, 6.7, 30.68], [-4.74, 5.74, 29.19], [-5.63, 7.21, 29.21], [-6.52, 5.74, 29.19], [-2.58, 7.9, 28.63], [-3.48, 5.13, 28.22], [-2.59, 3.63, 28.21], [-1.69, 5.13, 28.23], [-1.69, 4.14, 26.77], [-2.58, 5.62, 26.79], [-3.48, 4.14, 26.77], [-5.63, 6.29, 26.27], [-0.44, 3.52, 25.8], [-2.56, 6.93, 25.79], [-4.74, 3.52, 25.82], [-7.79, 7.47, 24.35], [-5.63, 4.03, 24.41], [-3.47, 7.44, 24.39], [-2.56, 4.7, 23.83], [-6.53, 6.84, 23.42], [-5.61, 5.36, 23.43], [-4.74, 6.84, 23.46], [-4.7, 5.88, 22.01], [-5.62, 7.36, 22.01], [-6.49, 5.83, 22.0], [-2.88, 8.09, 21.56], [-3.46, 5.27, 21.08], [-2.68, 3.81, 21.17], [-1.69, 5.15, 21.11]], "relaxed_positions_A": [[-4.06, 8.26, 7.0], [-4.06, 1.04, 7.25], [-4.06, 3.6, 7.76], [-6.09, 2.34, 8.13], [-6.09, 4.84, 8.34], [-6.09, 9.75, 8.02], [-6.09, 7.39, 8.33], [-8.12, 6.13, 8.94], [-8.13, 8.74, 9.41], [-8.12, 1.43, 9.64], [-6.09, 3.33, 10.34], [-6.09, 5.99, 10.55], [-6.09, 8.63, 10.84], [-8.13, 7.27, 11.51], [-8.13, 9.79, 11.69], [-8.12, 4.9, 11.58], [-8.12, 2.54, 11.83], [-6.09, 1.21, 12.44], [-6.09, 3.84, 12.75], [-6.09, 6.44, 12.96], [-8.12, 8.28, 13.72], [-4.06, 1.08, 13.93], [-4.06, 3.71, 14.24], [-6.09, 2.4, 14.89], [-6.11, 4.94, 15.04], [-6.07, 0.02, 15.05], [-6.1, 7.45, 15.2], [-8.13, 6.15, 15.87], [-8.13, 8.83, 16.08], [-8.12, 1.6, 16.35], [-6.08, 3.45, 17.09], [-6.14, 5.99, 17.42], [-6.08, 8.71, 17.69], [-8.18, 7.47, 18.19], [-8.13, 0.13, 18.37], [-8.32, 5.21, 18.77], [-8.15, 2.67, 18.52], [-6.13, 1.28, 19.18], [-6.36, 4.04, 19.38], [-6.15, 6.72, 19.8], [-0.0, 8.26, 7.0], [-0.0, 1.04, 7.25], [-0.0, 3.6, 7.76], [-2.03, 2.34, 8.13], [-2.03, 4.84, 8.34], [-2.03, 9.75, 8.02], [-2.03, 7.39, 8.33], [-4.06, 6.13, 8.94], [-4.06, 8.74, 9.41], [-4.06, 1.43, 9.64], [-2.03, 3.33, 10.34], [-2.03, 5.99, 10.55], [-2.03, 8.63, 10.84], [-4.06, 7.27, 11.51], [-4.06, 9.79, 11.69], [-4.06, 4.9, 11.58], [-4.06, 2.54, 11.83], [-2.03, 1.21, 12.44], [-2.03, 3.84, 12.75], [-2.03, 6.44, 12.96], [-4.06, 8.28, 13.72], [0.0, 1.08, 13.93], [0.0, 3.71, 14.24], [-2.04, 2.37, 14.84], [-2.05, 4.9, 15.0], [-2.04, 0.03, 15.12], [-2.07, 7.44, 15.18], [-4.11, 6.11, 15.89], [-4.05, 8.74, 16.2], [-4.11, 1.51, 16.42], [-2.07, 3.32, 17.04], [-2.09, 5.84, 17.23], [-2.03, 8.73, 17.79], [-4.06, 7.33, 18.34], [-4.01, 0.07, 18.67], [-4.15, 4.96, 18.79], [-4.05, 2.57, 18.58], [-1.95, 1.29, 19.41], [-1.89, 3.82, 19.37], [-1.95, 6.41, 19.46], [-8.13, 8.26, 7.0], [-8.13, 1.04, 7.25], [-8.12, 3.6, 7.76], [-10.16, 2.34, 8.13], [-10.16, 4.84, 8.34], [-10.16, 9.75, 8.02], [-10.16, 7.39, 8.33], [-12.19, 6.13, 8.94], [-0.0, 8.74, 9.41], [-12.19, 1.43, 9.64], [-10.16, 3.33, 10.34], [-10.16, 5.99, 10.55], [-10.16, 8.63, 10.84], [-0.0, 7.27, 11.51], [-0.0, 9.79, 11.69], [-12.19, 4.9, 11.58], [-0.0, 2.54, 11.83], [-10.16, 1.21, 12.44], [-10.16, 3.84, 12.75], [-10.16, 6.44, 12.96], [0.0, 8.28, 13.72], [-8.12, 1.08, 13.93], [-8.12, 3.71, 14.24], [-10.16, 2.4, 14.85], [-10.15, 4.94, 15.01], [-10.18, 0.04, 15.06], [-10.16, 7.45, 15.19], [-0.02, 6.12, 15.77], [-0.03, 8.77, 16.15], [-12.15, 1.49, 16.4], [-10.13, 3.43, 17.05], [-10.17, 6.02, 17.32], [-10.19, 8.76, 17.68], [-0.06, 7.31, 18.11], [-12.11, 9.66, 19.1], [-12.16, 4.91, 18.37], [-12.11, 2.52, 18.5], [-10.06, 1.34, 19.26], [-10.18, 3.88, 19.46], [-10.59, 6.73, 19.74], [-10.85, 2.38, 31.46], [-8.62, 8.65, 31.46], [-6.39, 2.38, 31.46], [-5.59, 9.42, 31.05], [-9.51, 1.74, 30.74], [-8.62, 0.28, 30.72], [-7.74, 1.75, 30.75], [-7.74, 0.79, 29.25], [-8.63, 2.26, 29.27], [-9.51, 0.79, 29.25], [-5.57, 2.95, 28.69], [-6.48, 0.18, 28.29], [-5.58, 8.48, 28.27], [-4.68, 0.18, 28.29], [-4.68, 8.99, 26.84], [-5.58, 0.67, 26.85], [-6.48, 8.99, 26.84], [-8.63, 1.34, 26.33], [-3.41, 8.39, 25.9], [-5.6, 1.99, 25.88], [-7.74, 8.4, 25.88], [-10.79, 2.52, 24.42], [-8.64, 8.94, 24.45], [-6.48, 2.53, 24.45], [-5.64, 9.58, 23.92], [-9.53, 1.99, 23.43], [-8.63, 0.48, 23.47], [-7.74, 1.98, 23.48], [-7.73, 0.97, 22.04], [-8.59, 2.48, 21.98], [-9.51, 0.99, 21.98], [-5.39, 3.05, 21.79], [-6.44, 0.34, 21.2], [-5.63, 8.68, 21.13], [-4.74, 0.32, 21.05], [-4.76, 2.38, 31.46], [-2.53, 8.65, 31.46], [-0.3, 2.38, 31.46], [-11.69, 9.42, 31.05], [-3.41, 1.74, 30.74], [-2.53, 0.28, 30.72], [-1.65, 1.75, 30.75], [-1.65, 0.79, 29.25], [-2.53, 2.26, 29.27], [-3.42, 0.79, 29.25], [-11.67, 2.95, 28.69], [-0.39, 0.18, 28.29], [-11.68, 8.48, 28.27], [-10.77, 0.18, 28.29], [-10.78, 8.99, 26.84], [-11.67, 0.67, 26.85], [-0.38, 8.99, 26.84], [-2.53, 1.34, 26.33], [-9.52, 8.4, 25.88], [-11.66, 1.98, 25.86], [-1.62, 8.39, 25.88], [-4.69, 2.5, 24.48], [-2.53, 8.9, 24.47], [-0.39, 2.49, 24.44], [-11.64, 9.56, 23.86], [-3.45, 1.89, 23.55], [-2.58, 0.4, 23.49], [-1.66, 1.89, 23.51], [-1.68, 0.9, 22.03], [-2.58, 2.43, 22.12], [-3.48, 0.93, 22.04], [-11.91, 3.0, 21.67], [-0.39, 0.25, 21.15], [-11.6, 8.64, 21.04], [-10.85, 0.34, 21.16], [-1.71, 7.27, 31.46], [-11.67, 3.76, 31.46], [-9.44, 7.28, 31.46], [-8.64, 4.53, 31.05], [-0.37, 6.64, 30.74], [-11.67, 5.18, 30.72], [-10.79, 6.65, 30.75], [-10.79, 5.69, 29.25], [-11.67, 7.16, 29.27], [-0.37, 5.68, 29.25], [-8.62, 7.85, 28.69], [-9.53, 5.07, 28.29], [-8.63, 3.58, 28.27], [-7.73, 5.07, 28.29], [-7.73, 4.09, 26.84], [-8.62, 5.57, 26.85], [-9.52, 4.09, 26.84], [-11.67, 6.24, 26.33], [-6.48, 3.5, 25.9], [-8.63, 6.89, 25.85], [-10.78, 3.49, 25.88], [-1.63, 7.4, 24.42], [-11.68, 4.01, 24.47], [-9.51, 7.43, 24.41], [-8.59, 4.73, 23.76], [-0.36, 6.8, 23.46], [-11.64, 5.32, 23.48], [-10.75, 6.82, 23.45], [-10.71, 5.78, 22.03], [-11.64, 7.28, 21.99], [-0.34, 5.78, 22.04], [-8.46, 8.12, 21.54], [-9.42, 5.26, 20.98], [-8.5, 3.73, 20.84], [-7.61, 5.24, 21.01], [-7.81, 7.27, 31.46], [-5.57, 3.76, 31.46], [-3.35, 7.28, 31.46], [-2.55, 4.53, 31.05], [-6.46, 6.64, 30.74], [-5.58, 5.18, 30.72], [-4.7, 6.65, 30.75], [-4.69, 5.69, 29.25], [-5.58, 7.16, 29.27], [-6.47, 5.68, 29.25], [-2.53, 7.85, 28.69], [-3.43, 5.07, 28.29], [-2.54, 3.58, 28.27], [-1.63, 5.07, 28.29], [-1.64, 4.09, 26.84], [-2.53, 5.57, 26.85], [-3.43, 4.09, 26.84], [-5.58, 6.24, 26.33], [-0.38, 3.49, 25.89], [-2.51, 6.89, 25.87], [-4.69, 3.49, 25.91], [-7.75, 7.43, 24.43], [-5.57, 4.02, 24.49], [-3.42, 7.41, 24.46], [-2.51, 4.68, 23.97], [-6.48, 6.83, 23.51], [-5.55, 5.34, 23.52], [-4.69, 6.84, 23.56], [-4.65, 5.87, 22.1], [-5.57, 7.36, 22.1], [-6.45, 5.81, 22.08], [-2.84, 8.1, 21.67], [-3.38, 5.27, 21.19], [-2.62, 3.8, 21.26], [-1.64, 5.15, 21.18]], "largest_force_eV_per_A": 0.034}, "run_times": ["structure search with the learned potential PET-MAD and D3 (260 atoms): 683 s on 16 vCPUs (AMD EPYC).", "r²SCAN+rVV10 relaxation of a slab in our DFT code, 7 runs (120 to 260 atoms): 122 to 920 s each on 16 vCPUs (AMD EPYC).", "r²SCAN+rVV10 single point of a slab in our DFT code, 3 runs (260 atoms): 372 to 737 s each on 60 vCPUs (AMD EPYC, Intel Xeon).", "r²SCAN+rVV10 single point of a slab in our DFT code, 4 runs (120 to 140 atoms): 129 to 256 s each on 16 vCPUs (AMD EPYC)."]}